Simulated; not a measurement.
{"formula": "La12Co5Ir", "space_group": "C2/m", "property": "orbital make-up of the electronic states", "method": {"name": "r²SCAN+rVV10, with Löwdin's projections of the states", "program": "our DFT code", "known_error": "In our tests on 61 crystals, our DFT code and VASP agreed within 0.05 eV on a centre and 1 point on a share nine times in ten, but another choice of orbitals often changes a share by 10 to 60% of itself, and typically moves a centre by 0.1 eV, or by 0.3 for an early metal's d and 0.7 for a metal's p."}, "notes": ["Our DFT code projects the states on free atoms' orbitals, made orthogonal by Löwdin's method, and our own script averages over energy, so counts and shares are approximate.", "A shell's centre is the mean energy of the middle 80% of its filled states, over all its element's atoms, and its marks are the means around their 10% and 90% points. Its count includes its share of the bonds, so a formally empty shell has one too.", "Energies are from the Fermi level, and states are counted down to −12 eV, or −17 for La 5d. A shell may have gaps between its marks, so its centre is a mean and needn't be a level. Weight in a distant band can pull a mark far out, and the centre too.", "Densities of states are of both spins, and are converged to about 5%, except beside narrow peaks and in dips. Those at the Fermi level are averaged over about 0.1 eV, so beside a steep edge they take in its tail.", "The rest of the states lies in shells that aren't named, such as most elements' outer s, or in no orbital, as between the atoms. Most metals' empty p shells aren't projected on, so their neighbours' counts and shares take in part of that weight.", "The d shell of La is wide enough to take in part of the neighbours' states, so its weight in the filled states and at the Fermi level can be too high.", "The f shell of La is empty in the free atom, so its count is mixed in from other states, and its weight in the filled states and at the Fermi level depends much on the projection.", "These states are calculated without spin–orbit coupling, which would split Ir 5d.", "The remaining notes are on the crystal's structure and ground state.", "r²SCAN puts the magnetic metals Cr, Fe and Co too low in energy beside many of their compounds, so one that has been made can seem unstable, most of all where that element is among its competing phases."], "structure": {"cell": {"a": 7.098, "b": 12.309, "c": 12.701, "beta": 100.13}, "sites": [["La", "4i", 0.1198, 0, 0.3822], ["La", "4i", 0.3011, 0, 0.8863], ["La", "8j", 0.1351, 0.3283, 0.3825], ["La", "8j", 0.2014, 0.1657, 0.1123], ["Co", "2a", 0, 0, 0], ["Co", "4g", 0, 0.334, 0], ["Co", "4h", 0, 0.1667, 0.5], ["Ir", "2d", 0, 0.5, 0.5]], "relaxed_in": "r²SCAN+rVV10", "starting_structure": "a calculated one from the Alexandria database"}, "values": {"filled_shells": {"La 5d": {"electrons_per_atom": 2.2, "centre_eV": -1.68, "lower_mark_eV": -3.0, "upper_mark_eV": -0.3}, "La 4f": {"electrons_per_atom": 0.2, "centre_eV": -1.51, "lower_mark_eV": -2.8, "upper_mark_eV": -0.3}, "Co 3d": {"electrons_per_atom": 8.0, "centre_eV": -1.62, "lower_mark_eV": -2.2, "upper_mark_eV": -1.2}, "Ir 5d": {"electrons_per_atom": 7.9, "centre_eV": -3.0, "lower_mark_eV": -3.4, "upper_mark_eV": -2.0}}, "states_at_the_fermi_level_per_eV_per_atom": 1.0, "mean_states_per_eV_per_atom_in_ranges_from_the_fermi_level": {"−1.5 to 0 eV": 1.19, "−0.3 to 0 eV": 0.85, "0 to 0.3 eV": 1.04, "0 to 1.5 eV": 1.46}, "shares_at_the_fermi_level_percent": {"La 5d": 69, "Co 3d": 7, "La 4f": 6, "Ir 5d": 1, "the rest": 18}, "states_at_the_fermi_level_per_eV_per_atom_of_its_element": {"La 5d": 1.03, "La 4f": 0.085, "Co 3d": 0.26, "Ir 5d": 0.15}}, "ground_state": {"method": "r²SCAN+rVV10", "program": "our DFT code", "energy_above_hull_meV_per_atom": 117, "magnetic_order": "none"}, "notes_on_the_results": {"notes": ["Within 1.5 eV of the Fermi level the density of states, per eV and atom and averaged over about 0.1 eV, is highest (3.76) at −1.40 eV. It stays above half of that from −1.98 to −1.23 eV, which reaches beyond those 1.5 eV. Within 1.5 eV of the Fermi level it is lowest (0.38) at −0.60 eV."]}, "run_times": {"this_property": ["Our DFT code, r²SCAN+rVV10 single point with density of states (18 atoms, 108 k-points, 726-point k-mesh for the density of states): 98 s on 16 vCPUs (AMD EPYC)."]}}